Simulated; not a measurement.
{"formula": "GdRh2B2C", "space_group": "I4/mmm", "property": "electric field gradients and quadrupole couplings", "method": {"name": "r²SCAN", "program": "dft", "known_error": "In our tests on 74 crystals, none a known magnet or with a U, 83 quadrupole couplings lay typically 10% from the measured ones, but small ones can be far off, and in four salts with nearly degenerate d orbitals Fe's Mössbauer splittings were mostly 1.6 to 3 times too large."}, "notes": ["The gradients are for atoms at rest. Vzz is the tensor's principal value of largest size. A coupling is the size of eQVzz/h, for the isotope's tabulated quadrupole moment Q (Stone, IAEA, INDC(NDS)-0833, 2021).", "Spin–orbit coupling is left out, which can move the gradients at and beside Gd. In our tests it moved some heavy elements' by next to nothing, and Bi's in Bi₂Se₃ by over half.", "The gradient at Gd is less sure than the known error says: in our tests on three metals, Gd's was 0.4 to 1.6 times the measured one.", "The gradients are those of the magnetic state, whose order, uneven filling of the orbitals or slight distortion can give a site a gradient or an asymmetry that the structure's symmetry forbids. Where it makes a site's atoms differ, the largest is given. An NQR line leaves out the hyperfine field of that order, which would split it.", "The remaining notes are on the crystal's structure and ground state.", "r²SCAN can choose the wrong magnetic order in a metal."], "caution": "Some of these results are doubtful; see the notes after them.", "structure": {"cell": {"a": 3.79, "c": 10.323}, "sites": [["Gd", "2a", 0, 0, 0], ["Rh", "4d", 0, 0.5, 0.25], ["B", "4e", 0, 0, 0.3552], ["C", "2b", 0, 0, 0.5]], "relaxed_in": "r²SCAN", "starting_structure": "a calculated one from the Materials Project"}, "values": {"sites": {"Gd": {"Vzz_1e21_V_per_m2": 1.04, "asymmetry": 0.0, "isotope": "155Gd", "quadrupole_coupling_size_MHz": 31.8, "highest_NQR_line_MHz": 15.9}, "Rh": {"Vzz_1e21_V_per_m2": 12.8, "asymmetry": 0.0}, "B": {"Vzz_1e21_V_per_m2": -1.49, "asymmetry": 0.0, "Vzz_axis": "along c (towards a neighbouring C)", "isotope": "11B", "quadrupole_coupling_size_MHz": 1.46, "highest_NQR_line_MHz": 0.73}, "C": {"Vzz_1e21_V_per_m2": -2.71, "asymmetry": 0.0}}}, "ground_state": {"method": "r²SCAN", "program": "dft", "energy_above_hull_meV_per_atom": 0, "magnetic_order": "ferromagnetic", "kind_of_order_is_decided_in_this_method": false}, "notes_on_the_results": {"notes": ["By Löwdin's projections, B's p orbital along the axis of Vzz holds 0.93 electrons, and the two across it 0.80 each on average. These counts move charge from anions to cations, so they compare only between sites with like neighbours, and to about 0.03 electron. In our tests an imbalance of under 0.2 electron followed the gradient poorly.", "At Gd, Rh and C, a coarser mesh of k-points may change the gradient by up to a quarter, or by 0.04 × 10²¹ V/m² where it is small.", "The remaining notes are on the crystal's structure and ground state.", "The magnetic order is undecided, since the lowest states are too close to rank with confidence."]}, "run_times": {"this_property": ["r²SCAN single point with electric field gradients, 5 runs (6 atoms, spin-polarised): from 62 s to 2.1 min (both of those: 3,087 k-points) on 16 vCPUs (AMD EPYC), summing to 7.8 min.", "r²SCAN single point (6 atoms, 1,176 k-points, spin-polarised): 76 s on 4 vCPUs (AMD EPYC).", "Together these used 2.2 vCPU-hours."]}}